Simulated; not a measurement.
{"formula": "ZrW2O8", "space_group": "P2_13", "property": "relaxed structure and ground state", "method": {"name": "BEEF-vdW", "program": "VASP 6.6.1", "in_general": "The crystal is relaxed with density functional theory in VASP, a plane-wave PAW code, using BEEF-vdW, a nonlocal van der Waals functional that was trained on molecules, solids and surfaces, with spin. DFT starts from a learned potential's guess (PET-MAD or PET-OMat) where that lies near the starting structure, and from the starting structure too where the guess goes far. A few collinear magnetic orders are tried wherever a moment survives, and the relaxation keeps the starting symmetry unless such an order lowers it. All this is at 0 K, for perfectly ordered crystals, without zero-point energy, spin–orbit coupling or a Hubbard U. VASP gives the energies, forces and stresses, and our own optimiser moves the atoms and the cell, with the stress corrected for the finite cutoff."}, "values": {"volume_Å3_per_atom": 18.33, "density_g_per_cm3": 4.83, "formation_energy_eV_per_atom": -2.52, "band_gap_eV": 3.73, "least_direct_gap_eV": 3.79, "magnetic_order": "none"}, "structure": {"cell": {"a": 9.308}, "sites": [["Zr", "4a", 0.25, 0.25, 0.25], ["W", "4a", 0.5909, 0.5909, 0.5909], ["W", "4a", 0.8551, 0.8551, 0.8551], ["O", "4a", 0.4841, 0.4841, 0.4841], ["O", "4a", 0.747, 0.747, 0.747], ["O", "12b", 0.041, 0.8114, 0.8208], ["O", "12b", 0.0427, 0.3009, 0.1854]], "relaxed_in": "BEEF-vdW", "starting_structure": "a measured one from the Crystallography Open Database", "before_relaxation": {"space_group": "P2_13", "cell": {"a": 9.155}, "sites": [["Zr", "4a", 0.2515, 0.2515, 0.2515], ["W", "4a", 0.5913, 0.5913, 0.5913], ["W", "4a", 0.8509, 0.8509, 0.8509], ["O", "4a", 0.4833, 0.4833, 0.4833], ["O", "4a", 0.7414, 0.7414, 0.7414], ["O", "12b", 0.0381, 0.8058, 0.82], ["O", "12b", 0.0427, 0.3026, 0.1883]]}}, "measured": ["Measured at an unlisted temperature: a = 9.155 Å (Acta Crystallographica C 51, 2210, 1995; COD 1000396). The relaxed volume is 5.1% larger. In the measured cell, the relaxed fractional coordinates put every atom within 0.09 Å of its measured place."], "notes_on_the_results": {"notes": ["Relaxed ZrW₂O₈: space group P2_13, 44 atoms in the primitive cell, 18.33 Å³ per atom, 4.83 g/cm³", "Neighbours: Zr has 6 O (3 at 2.08 and 3 at 2.13 Å) [ZrO₆ octahedron]. W1 has 5 O (1 at 1.72, 3 at 1.83 and 1 at 2.52 Å). W2 has 4 O (1 at 1.74 and 3 at 1.81 Å) [WO₄ tetrahedron]. O1 has 1 W at 1.72 Å. O2 has 2 W at 1.74 and 2.52 Å (180° apart). O3 and O4 have 1 W at 1.81 to 1.83 Å and 1 Zr at 2.08 to 2.13 Å (W–O–Zr 154 to 172°). The shortest Zr–W distance is 3.80 Å.", "Formation energy: −2.520 eV per atom, from hcp Zr (space group P6_3/mmc), bcc W (space group Im-3m) and O₂ molecules.", "Magnetism: no moments survive from a start with parallel spins.", "Band gap (BEEF-vdW): 3.73 eV, indirect, from R to a point near k = (0.43, 0, 0). The least direct gap is 3.79 eV, at a point near k = (0.43, 0, 0). Here k is in the reciprocal axes of the conventional cell."]}, "run_times": {"this_calculation": ["The learned potential PET-MAD, first guess at the structure, which DFT may not use (44 atoms): 13 s on 4 vCPUs (Intel Xeon).", "VASP, BEEF-vdW single point, 2 runs (44 atoms): 6.4 min (2×2×2 k-mesh, spin-polarised, light settings) and 6.5 min (32 k-points) on 32 vCPUs (AMD EPYC).", "The learned potential PET-OMat, finite-difference Hessian to precondition DFT's relaxation (44 atoms): 10 s on 4 vCPUs (AMD EPYC).", "VASP, BEEF-vdW relaxation (44 atoms, 2×2×2 k-mesh, 5 steps): 17 min on 32 vCPUs (AMD EPYC).", "VASP, BEEF-vdW single point with band energies (44 atoms, 3×3×3 k-mesh, bands at 88 k-points): 53 min on 32 vCPUs (AMD EPYC).", "Together these used 44 vCPU-hours."]}}